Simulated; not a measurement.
{"formula": "TbBi2O4Cl", "space_group": "P4/mmm", "property": "refractive index and optical absorption", "method": {"name": "r²SCAN by independent particles, moved to HSE06's gap, without excitons, local fields, phonons or spin–orbit coupling", "program": "our DFT code"}, "notes": ["If p, d or f levels of Bi form a band edge, spin–orbit coupling mixes them, which can brighten a weak or forbidden transition, though not one that parity forbids, and can shrink the spread between polarisations. The 4f electrons of Tb are held in the core, so every transition from or to them is missing, and the real crystal can absorb light below these onsets.", "The onsets share the error of HSE06's gap. In our tests on six semiconductors with 4f electrons in the core, HSE06's gap was narrower than the measured one, mostly an edge of absorption, by 0.35 eV on average and by up to 0.6.", "The remaining notes are on the crystal's structure and ground state.", "Tb is calculated as trivalent, with its 4f electrons held in the core, so their moment and levels are left out. Its PAW file is pslibrary's, regenerated with an added f projector that was set by agreement with VASP.", "The gap in r²SCAN is typically 20 to 30% too narrow, by our tests.", "With spin–orbit coupling a gap in r²SCAN is usually too narrow, so it needn't be nearer the real one than the gap without.", "The ground state's values with spin–orbit coupling are our DFT code's without it, plus the changes that VASP finds in r²SCAN, since our DFT code can't add it with our PAW files that hold 4f electrons in the core."], "caution": "Some of these results are doubtful; see the notes after them.", "values": {"refractive_index_at_long_wavelengths": 2.22, "electronic_permittivity": 4.92, "refractive_index_at_589_nm": 2.3, "refractive_index_at_589_nm_by_polarisation": {"across c": 2.33, "along c": 2.25}, "birefringence_at_long_wavelengths": 0.087, "birefringence_at_589_nm": 0.081, "abbe_number": null, "onset_of_direct_absorption_at_1_per_μm_eV": 2.91, "onset_above_band_gap_eV": 0.53, "onset_of_direct_absorption_at_10_per_μm_eV": 4.62, "direct_absorption_at_589_nm_per_μm": 0, "efficiency_of_an_ideal_solar_cell_0.5_μm_thick_by_direct_absorption_percent": 4.6}, "structure": {"cell": {"a": 3.868, "c": 8.989}, "sites": [["Tb", "1a", 0, 0, 0], ["Bi", "2h", 0.5, 0.5, 0.2776], ["O", "4i", 0, 0.5, 0.1547], ["Cl", "1b", 0, 0, 0.5]], "relaxed_in": "r²SCAN", "starting_structure": "a measured one from the Crystallography Open Database"}, "ground_state": {"method": "r²SCAN", "program": "our DFT code", "energy_above_hull_meV_per_atom": 0, "magnetic_order_without_4f_moments": "none"}, "notes_on_the_results": {"notes": ["Every transition is moved up by 0.64 eV, which makes the least direct gap 2.76 eV, as in HSE06. The band gap in HSE06 is 2.38 eV, and without phonons nothing is absorbed between the two.", "The transition across r²SCAN's least direct gap, at Γ, is weak: its Kane energy 2|p|²/m is 0.95 eV, as a mean over polarisations (0.00 across c and 2.9 along c). The first transition at that point whose mean Kane energy is 1 eV or more lies 0.44 eV higher.", "Some polarisation reaches 1 per μm at 2.78 eV, and at 3.27 eV all of them do, a spread of 0.49 eV. By axis, it is first reached at 3.27 eV across c and 2.78 eV along c.", "Up to 10 eV, the mean ε₂, smoothed, has a peak of 10 at 7.1 eV.", "The mean index rises by 0.0717 from 656 to 486 nm, for an Abbe number of 18.2, which doesn't count, since with phonons the crystal would absorb some of that light across its indirect gap.", "Sunlight (AM1.5G) offers 7.7 mA/cm² above the band gap of 2.38 eV, of which a film 500 nm thick on a mirror, with no reflection at its front, absorbs 2.4 by direct transitions. With only the radiative loss of a perfect absorber with that gap, a film's efficiency would be 4.6%. With so indirect a gap a real film also absorbs with a phonon's help, as silicon does, and could be far more efficient.", "Spin–orbit coupling, which is left out, narrows the least direct gap by an estimated 0.14 eV, and may move the onsets by as much.", "The remaining notes are on the crystal's structure and ground state.", "The ground state's band edges weren't searched for again with spin–orbit coupling, so its gap with that may be too wide."], "on_the_method": {"known_error": "We have no test with 4f electrons held in the core, and in our tests on 54 other crystals with direct gaps over 1.2 eV, it missed the refractive index measured below the gap by 3% on average."}}, "run_times": {"this_property": ["Our DFT code, HSE06 single point with band energies (8 atoms, 72 k-points, bands at 3 k-points): 33 s on 16 vCPUs (AMD EPYC).", "Our DFT code, r²SCAN single point with independent-particle optics, 2 runs (8 atoms, 128 k-points): 8 s (1 k-point for the optics, 18 empty bands) and 40 s (33 empty bands) on 4 vCPUs (AMD EPYC).", "Together these used 12 vCPU-minutes."]}}